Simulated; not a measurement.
{"formula": "Ga2SbP", "space_group": "I-42d", "property": "point defect", "of": {"defect": "Sb on Ga's site"}, "method": {"name": "HSE06 supercell at one k-point, with the atoms held where r²SCAN left them after a search in PBEsol, and corrected for its size", "program": "VASP 6.6.1, with our DFT code for the band gap and the permittivities, and pydefect 0.10.1 for the correction"}, "notes": ["Only the nearest neighbours are listed, so longer bonds may be left out.", "The remaining notes are on the crystal's structure and ground state.", "The gap in r²SCAN is typically 20 to 30% too narrow, by our tests.", "With spin–orbit coupling a gap in r²SCAN is usually too narrow, so it needn't be nearer the real one than the gap without."], "values": {"host_band_gap_eV": 1.6, "stable_charges": [2, 1, 0], "transition_levels": [{"charges": "+2/+1", "above_valence_band_eV": 0.59, "below_conduction_band_eV": 1.01}, {"charges": "+1/0", "above_valence_band_eV": 0.88, "below_conduction_band_eV": 0.72}]}, "structure": {"cell": {"a": 5.795, "c": 11.494}, "sites": [["Ga", "8d", 0.2872, 0.25, 0.125], ["Sb", "4a", 0, 0, 0], ["P", "4b", 0, 0, 0.5]], "relaxed_in": "r²SCAN", "starting_structure": "a calculated one from the Alexandria database"}, "ground_state": {"method": "r²SCAN", "program": "our DFT code", "energy_above_hull_meV_per_atom": 37, "magnetic_order": "none"}, "notes_on_the_results": {"notes": ["Charges from +2 to −4 were calculated, in a supercell of 48 atoms whose images lie 10.8 Å apart. There, at one mean-value k-point, away from Γ, VASP relaxed 28 defect structures with PBEsol, and then, with r²SCAN, the best at each charge that the defect held. A relaxation stops, often at its first step in the second functional, once it is predicted to gain under 4 meV more in the first or 8 meV in the second, and that gain is counted. One that runs out of steps may have up to 50 meV left. The size correction (after Kumagai and Oba) uses a static permittivity of 14.0.", "VASP then ran HSE06 on six of the defect's structures and on the perfect cell, with the atoms held. Those are the states that were stable in r²SCAN or might become so, and the hybrid hasn't tested any other charge. The valence-band top is the perfect cell's highest level, moved by r²SCAN's step from its k-point to the true top, and the gap of 1.6 eV is HSE06's by our DFT code. These values leave out spin–orbit coupling, which narrows the ground state's gap by 0.10 eV.", "As the Fermi level rises through the gap, the defect's charge goes from +2 to +1, then 0. (+2/+1) lies 0.59 eV above the valence-band top and 1.01 eV below the conduction-band bottom. (+1/0) lies 0.88 eV above the valence-band top and 0.72 eV below the conduction-band bottom. No negative state was found to be stable in the gap (though the crossing (0/−1) lies only 0.10 eV inside the conduction band).", "Counting from the valence-band top, the study from r²SCAN's energies, in the same gap, has (+2/+1) at 0.43 eV; (+1/0) at 0.78 eV; (0/−2) at 1.56 eV.", "At a charge of +2, it has 2 P at 2.54 Å and 2 Sb at 2.81 Å, where Ga had 2 P at 2.38 Å and 2 Sb at 2.63 Å. At a charge of +1, with one unpaired electron and 77% of the atoms' spin on two P and two Sb, it has 2 P at 2.63 Å and 2 Sb at 2.85 Å, where Ga had 2 P at 2.38 Å and 2 Sb at 2.63 Å. At a charge of 0, it has 2 P at 2.68 Å and 2 Sb at 2.89 Å, where Ga had 2 P at 2.38 Å and 2 Sb at 2.63 Å, and lies 0.4 Å off the site."], "on_the_method": {"known_error": "This sort of defect wasn't checked systematically, but donors' levels deeper than 0.1 eV were 0.3 eV from measured ones on average, and anion vacancies' 0.5 eV."}}, "run_times": {"this_property": ["Our DFT code, r²SCAN single point (8 atoms, 75 k-points): 10 s on 4 vCPUs (Intel Xeon Platinum 8259CL).", "Our DFT code, HSE06 single point with band energies (8 atoms, 75 k-points, bands at 3 k-points): 62 s on 16 vCPUs (Intel Xeon).", "Our DFT code, r²SCAN single point with band energies (8 atoms, 5×5×5 k-mesh, bands at 4 k-points): 13 s on 4 vCPUs (Intel Xeon Platinum 8259CL).", "Our DFT code, r²SCAN DFPT Γ-point phonons, permittivity and Born charges with their ground state (8 atoms, 147 k-points, 9×9×9 k-mesh for the density and further k-points of its own for the field's response): 66 s on 16 vCPUs (AMD EPYC).", "pydefect, finite-size charge corrections, 34 runs: 2 to 3 s each on 4 vCPUs, summing to 76 s.", "Its runs, timed or not, include those on the perfect crystal, and the semilocal search for the defect's structures."]}}